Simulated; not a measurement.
{"formula": "BaSb2B2O7", "space_group": "R32", "property": "point defect", "of": {"defect": "Co on Sb's site"}, "method": {"name": "r²SCAN supercell at one k-point, searched from several starting structures in PBEsol, relaxed in VASP, given its energies by single points in our DFT code, corrected for its size, and set against HSE06's band edges", "program": "VASP 6.6.1 for the supercells' structures, with our DFT code for their energies, our DFT code for the band edges and the permittivity, and pydefect 0.10.1 for the correction", "known_error": "Twenty-nine levels of Ti to Cu, nearly all in tetrahedral semiconductors, were 0.2 eV from measured ones on average, but both in gaps of over 3.5 eV were 0.8 too high; formation energies were 0.5 eV off for Schottky and Frenkel pairs, nearly all in halides, and a like calculation of neutral oxygen vacancies was 0.8 eV off. All those tests but the oxygen vacancies' had VASP's energies for the supercells, and not our DFT code's. The cells weren't relaxed again in our DFT code, which would usually change the energies only slightly. A capture's relaxation and emission peak are more sensitive to that."}, "notes": ["Charges from +2 to −2 were calculated, in a supercell of 72 atoms whose images lie 10.2 Å apart. There, at one mean-value k-point, away from Γ, VASP relaxed 25 defect structures with PBEsol, and then, with r²SCAN, the best at each charge that the defect held. A relaxation stops, often at its first step in the second functional, once it is predicted to gain under 4 meV more in the first or 8 meV in the second, and that gain is counted. One that runs out of steps may have up to 50 meV left. The size correction (after Kumagai and Oba) uses a static permittivity of 12.1 to 14.1 by axis.", "Where Co has a partly filled d or f shell, its levels are less sure, since r²SCAN misplaces such a shell.", "O₂ is taken as no richer than at 1000 K and 1 bar, and all else is at 0 K.", "The remaining notes are on the crystal's structure and ground state.", "The gap in r²SCAN is typically 20 to 30% too narrow, by our tests."], "caution": "Some of these results are doubtful; see the notes after them.", "values": {"host_band_gap_eV": 3.59, "stable_charges": [1, 0, -1], "transition_levels": [{"charges": "+1/0", "above_valence_band_eV": 0.24, "below_conduction_band_eV": 3.35}, {"charges": "0/-1", "above_valence_band_eV": 2.22, "below_conduction_band_eV": 1.37}], "formation_energy_with_fermi_level_at_valence_band_top_eV": {"+2": 2.36, "+1": 1.95, "0": 2.19, "-1": 4.41, "-2": 8.1}, "formation_energy_with_fermi_level_in_mid_gap_eV": 2.19, "growth_for_these_energies": {"favours_the_defect": "most", "chemical_potentials_from_elements_at_0_K_eV": {"Co": -0.48, "Sb": -0.03}, "in_equilibrium_with": ["the phases into which the crystal would decompose, in its place", "solid Sb₂O₃ from the Materials Project", "solid BaB₄O₇ from the Materials Project", "solid BaSbO(BO₃) (structure by analogy)", "solid CoSb₃ from the Materials Project", "solid BaSb₂O₆ from the Materials Project"]}, "unpaired_electrons": {"+1": 3, "0": 4, "-1": 3}, "capture_of_a_carrier": {"charge_before": -1, "captures": "hole", "zero_phonon_line_eV": 2.22, "relaxation_energy_eV": 0.91, "mean_phonon_energy_meV": 87, "huang_rhys_factor": null, "classical_barrier_to_nonradiative_capture_eV": 0.48, "emission_peak_if_radiative_eV": 1.31, "emission_width_at_300_K_eV": 0.68}}, "structure": {"cell": {"a": 5.102, "c": 22.035}, "sites": [["Ba", "3a", 0, 0, 0], ["Sb", "6c", 0, 0, 0.209], ["B", "6c", 0, 0, 0.4337], ["O", "3b", 0, 0, 0.5], ["O", "18f", 0.0282, 0.5672, 0.0749]], "relaxed_in": "r²SCAN", "starting_structure": "a calculated one, made by putting other elements into a structure from the Materials Project or the Crystallography Open Database and relaxing it with the learned potential PET-OMat"}, "ground_state": {"method": "r²SCAN", "program": "our DFT code", "energy_above_hull_meV_per_atom": 8, "magnetic_order": "none"}, "notes_on_the_results": {"notes": ["Aligned by the mean electrostatic potential, HSE06's valence-band top lies 0.48 eV below r²SCAN's, and its conduction-band bottom 0.18 eV above r²SCAN's, whose gap is 2.93 eV with the supercell's settings. These values leave out spin–orbit coupling, which hardly changes the ground state's gap. Unless it is said below, a deep level stays put while those edges move, so its depth changes by that edge's shift.", "The formation energies and levels are from single points in our DFT code with r²SCAN, at the same k-point, on the structures that VASP relaxed: the perfect cell's and the defect's at charges of +2, +1, 0, −1 and −2. The elements' energies are our DFT code's too, as the chemical potentials are. The structures, the spins, the orbitals that decide which states count and the relaxation that follows a capture are VASP's. So are r²SCAN's own gap and band edges above, and the energy by which the perfect crystal traps a carrier, which therefore compares only roughly with the energies here.", "At a charge of 0, with four unpaired electrons and 73% of the atoms' spin on one Co, it has 3 O at 1.75 Å, where Sb had 3 O at 1.95 Å, and lies 0.8 Å off the site. At a charge of −1, with three unpaired electrons and 86% of the atoms' spin on one Co, it has 3 O at 1.80 to 1.85 Å, where Sb had 3 O at 1.95 Å, and lies 0.6 Å off the site. At a charge of +1, with three unpaired electrons and 70% of the atoms' spin on one Co, it has 3 O at 1.69 Å, where Sb had 3 O at 1.95 Å, and lies 0.9 Å off the site.", "These energies put the crystal 8 meV per atom above its competing phases of other formulas, which is within the functional's error, so it is taken as level with them, which narrows the chemical potentials' range or fixes them.", "At a charge of −1 the defect can capture a hole from the valence-band top, which frees 2.22 eV. The atoms then move, by 3.4 amu^½ Å in mass-weighted distance, and give 0.91 eV to phonons, so the emission peaks at 1.31 eV. Of that relaxation, 0.35 eV is the correction for the cell's size, mostly for the ions' polarisation beyond it. The motion and its forces are only those within the cell. By the forces that set off that motion, the phonons' mean energy is 87 meV, and so the Huang–Rhys factor is 10. That makes the band 0.66 eV wide at half its height in the cold, and 0.68 eV at 300 K. The two states' parabolas cross 0.48 eV up, which is the classical barrier to capture without light. Any error in HSE06's gap passes into these energies. Stiff modes rule the phonons' mean energy, and far softer ones the atoms' motion, so that Huang–Rhys factor can't be trusted. This isn't the light of a transition within Co's own d or f shells, which wasn't calculated. The hole is taken from its band's edge, though by this method it first traps itself in this crystal, by 0.18 eV, which would lower the zero-phonon line by as much. In our tests in GaN, this method's emission peaks were 0.15 to 0.9 eV too low.", "At a charge of +2, where it isn't stable, the last carriers may be the band's own, which only so small a cell holds near the defect. The level (+1/0) lies inside r²SCAN's own valence band, and would leave the gap if it moved with that edge to HSE06's. By this method, the last hole at a charge of +1 is bound hardly more deeply, if at all, than one that traps itself in the perfect crystal, which gains 0.18 eV with its self-interaction avoided. So it may belong or pass to the host, and that charge may not be stable. An electron that might trap itself beside it wasn't sought. Only the nearest neighbours are listed, so longer bonds may be left out. HSE06 often makes so wide a gap too narrow, by a few tenths of an eV or, in the widest, by over 2 eV, so levels may lie further from one edge or both than is given, and one just inside the true gap may be missed. The edges' error also passes into the formation energies of charged states, and of those with a shallow or localised carrier."]}, "run_times": {"this_property": ["Our DFT code, r²SCAN single point (12 atoms, 64 k-points): 6 s on 4 vCPUs (AMD EPYC).", "Our DFT code, HSE06 single point with band energies (12 atoms, 64 k-points, bands at 4 k-points): 79 s on 16 vCPUs (Intel Xeon).", "Our DFT code, r²SCAN single point with band energies (12 atoms, 108 k-points, bands at 4 k-points): 10 s on 4 vCPUs (Intel Xeon).", "Our DFT code, r²SCAN DFPT Γ-point phonons, permittivity and Born charges with their ground state (12 atoms, 64 k-points, further k-points of its own for the field's response): 96 s on 4 vCPUs (Intel Xeon Platinum 8175M).", "Our DFT code, r²SCAN DFPT Γ-point phonons with their ground state (12 atoms, 196 k-points): 26 s on 16 vCPUs (Intel Xeon).", "pydefect, finite-size charge corrections, 28 runs: 2 to 4 s each on 4 vCPUs, summing to 65 s.", "Our DFT code, r²SCAN single point, 6 runs (72 atoms, 1 k-point): from 20 s to 49 s (spin-polarised, charged cell) on 4 vCPUs (Intel Xeon), summing to 3.6 min.", "Its runs, timed or not, include those on the perfect crystal, and any on an element, but not those behind its hull of competing phases."]}}